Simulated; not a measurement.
{"material": "amorphous SiO₂/largely crystalline HfO₂ with an oxide layer of 50% Hg and 50% Lu", "family": "dipole layers between amorphous silica and largely crystalline hafnia", "design": {"dopant": "Lu", "codopant": "Hg", "share": 50}, "added_cations_1e14_per_cm2": {"Hg": 3.63, "Lu": 3.63}, "method": "Learned potentials made this structure. NEP89 quenched the two films, and PET-MAD relaxed them, and then, with every mass set to 25 u, melted the middle of the stack at 5000 K, held it at 3200 K for 4.5 ps, cooled it to 1400 K in 9 ps and then to 100 K, and relaxed it. r²SCAN at 500 eV (PAW, Γ point, dipole correction) then relaxed it for up to 12 steps, towards 0.12 eV/Å. Atoms tagged 0 stayed where the potentials put them, and those tagged 2 moved as one body. The undoped stacks' and crystalline oxides' values were calculated beforehand in the DFT code, with the same PAW files. A threshold shift is the vacuum step of a blank, which is the same stack with a layer of HfO₂, less this stack's.", "check_against_measurements": "This method missed its check: for six elements, differences between mean shifts were 0.32 V off, where 0.25 was allowed and predicting no change gives 0.44. That supports a large change's direction, and not its size. The other quantities are unchecked. No measured shift was compared for Hg. No measured shift was compared for Lu.", "limits": "There is no silicon channel, gate metal or fixed charge, and the layer was put at the interface by hand. The potentials have no explicit long-range electrostatics. PET-MAD's energies favour large dipoles more than r²SCAN's do, so it probably exaggerates differences between layers. The slab's free faces can set its gap. The melt's height is fixed by an assumed volume for each oxide, which the added thickness mostly repeats.", "note": "This is one small glass. Its step scatters from glass to glass by 0.6 to 1.2 V, depending on the layer, so only the mean of many is a prediction. A state's shares are as the DFT code divides it among the atoms, and another division would give other shares.", "zero_of_the_shifts": "The blank only adds HfO₂ to HfO₂, which should shift nothing, yet its vacuum step lies 0.26 ± 0.05 V from that of the stack with no layer, for an unknown cause. So the zero of these shifts is unsure by about that much, and those from the blank were mostly more negative than the measured ones.", "r2SCAN": {"vacuum_step_hafnia_less_silica_eV": -0.988, "slab_gap_eV": 0.446, "highest_filled_state_shares": {"Si": 0.0, "O": 0.96, "Hf": 0.04, "Hg": 0.0, "Lu": 0.0}, "lowest_empty_state_shares": {"Si": 0.03, "O": 0.47, "Hf": 0.01, "Hg": 0.49, "Lu": 0.01}, "threshold_shift_V": -0.417, "largest_force_left_eV_per_angstrom": 1.097, "dopants": {"Hg": {"effective_coordination_number": 2.5, "oxygen_bond_angstrom": 2.138, "share_of_its_oxygens_on_Si": 0.73, "share_of_its_oxygens_on_Hf": 0.45}, "Lu": {"effective_coordination_number": 4.81, "oxygen_bond_angstrom": 2.164, "share_of_its_oxygens_on_Si": 0.79, "share_of_its_oxygens_on_Hf": 0.37}}, "Si_O_Si_bridges": 36, "oxygens_on_one_Si": 24, "O_O_bonds": 0}, "structure_from_the_learned_potentials": {"cell_angstrom": [10.5, 10.5, 29.0], "elements": "Si O Si O O Si Si O Si O O O O Si O Si O O O O Si O Si O O Si Si Si O O O O Si O O Si O O O Si O O O Si O Si O O O O O O O Si Si O O O O O O O Si Si Si O Si O O Si O O O Hf O O O Hf Hf O Hf O O O O O O O O O O Hf O O O Hf O O O Hf O O O O O Hf O O O Hf O Hf O Hf Hf O Hf O O O O O Hf Hf O Hf Hf O O O Hf O Hf Hf O O Hf O O O Hf O Hf Hf Hg Hg O Lu Lu O O Hg O Lu Hg O O O O Lu O O", "tags": "000011000110111111111010000111101010110101001101010011001110000000001100122111212212122122211111112122112221221221221211122211112212211221222111111111111111111111", "positions_angstrom": [[4.75, 7.036, 8.589], [2.42, 5.132, 5.843], [0.911, 1.338, 6.108], [9.968, 1.146, 5.339], [8.131, 0.706, 12.032], [7.247, 5.573, 9.247], [4.015, 5.354, 6.22], [6.361, 6.863, 8.799], [9.177, 10.267, 5.772], [1.967, 8.76, 9.62], [5.635, 0.21, 11.933], [8.077, 5.046, 7.941], [1.538, 2.443, 12.423], [4.564, 1.035, 18.108], [8.107, 6.035, 10.536], [10.456, 5.892, 14.836], [6.176, 4.437, 9.777], [10.086, 7.309, 15.515], [4.604, 0.715, 9.425], [4.188, 7.478, 10.052], [1.564, 4.736, 9.325], [4.184, 5.686, 7.829], [3.024, 8.386, 10.805], [8.884, 2.545, 8.053], [4.571, 6.675, 5.432], [6.017, 2.934, 6.195], [1.333, 4.062, 6.436], [6.735, 0.973, 12.844], [1.609, 5.659, 14.898], [10.027, 7.833, 9.517], [3.378, 9.891, 11.309], [9.097, 10.41, 7.412], [1.72, 1.662, 13.872], [2.568, 8.235, 5.452], [3.331, 0.874, 17.128], [8.727, 3.839, 7.08], [3.444, 4.253, 12.96], [7.084, 1.225, 9.643], [7.56, 3.459, 5.991], [6.114, 6.073, 14.772], [10.188, 4.301, 6.443], [3.879, 2.107, 11.473], [1.618, 2.688, 5.602], [0.97, 7.788, 8.804], [1.692, 6.313, 8.924], [8.326, 1.555, 10.645], [4.386, 8.223, 7.528], [1.429, 2.78, 15.005], [6.209, 0.022, 7.447], [9.626, 0.879, 9.88], [0.701, 8.116, 7.27], [10.209, 9.089, 5.251], [0.158, 4.476, 9.976], [2.818, 3.3, 11.782], [6.171, 10.5, 5.817], [0.667, 1.459, 7.707], [9.914, 5.585, 13.384], [2.638, 4.205, 10.46], [4.817, 6.544, 15.622], [5.818, 1.536, 5.356], [7.659, 10.104, 5.242], [1.819, 3.884, 7.958], [4.148, 8.184, 5.906], [5.887, 1.155, 8.557], [1.2, 8.951, 5.966], [4.926, 4.071, 5.803], [9.696, 1.158, 8.298], [5.078, 9.391, 5.316], [8.45, 3.05, 11.1], [4.365, 0.625, 11.031], [1.77, 10.483, 5.977], [5.759, 2.565, 7.766], [1.33, 9.657, 17.511], [4.287, 2.484, 23.334], [0.286, 9.488, 21.746], [7.013, 4.333, 20.077], [1.48, 0.823, 19.98], [2.328, 9.591, 19.23], [6.953, 7.734, 22.231], [9.536, 4.753, 19.145], [4.289, 5.983, 23.333], [3.144, 0.735, 23.756], [6.864, 0.465, 20.09], [5.586, 7.733, 23.704], [3.989, 8.362, 18.557], [0.289, 5.986, 21.746], [5.537, 9.487, 21.747], [9.062, 2.192, 19.194], [0.334, 4.234, 23.7], [8.063, 2.484, 21.942], [8.065, 5.985, 21.94], [1.739, 4.139, 16.335], [0.679, 3.049, 17.719], [6.836, 7.966, 17.891], [5.046, 5.618, 18.168], [7.641, 6.125, 19.185], [10.095, 4.746, 16.004], [7.251, 2.777, 17.624], [8.393, 4.235, 23.754], [0.601, 6.089, 19.399], [5.534, 2.486, 21.747], [3.145, 7.735, 23.755], [9.016, 1.864, 16.201], [1.585, 7.837, 20.001], [0.284, 2.483, 21.743], [9.538, 2.483, 23.33], [3.142, 4.235, 23.758], [3.718, 4.066, 16.273], [5.584, 4.234, 23.703], [9.541, 9.484, 23.334], [5.055, 2.506, 18.63], [9.538, 5.983, 23.331], [0.337, 0.736, 23.703], [9.096, 3.673, 17.415], [1.702, 4.235, 22.23], [2.815, 9.486, 21.944], [0.465, 2.561, 19.675], [5.537, 5.984, 21.746], [2.979, 8.058, 15.606], [6.295, 2.488, 13.064], [1.452, 4.286, 20.108], [8.395, 0.736, 23.758], [4.289, 9.485, 23.332], [6.952, 0.735, 22.232], [6.837, 7.695, 20.216], [5.866, 9.222, 19.321], [8.409, 7.69, 16.657], [5.594, 2.089, 15.96], [2.812, 2.486, 21.945], [2.816, 5.984, 21.944], [5.642, 4.041, 17.08], [5.585, 0.736, 23.705], [1.701, 0.734, 22.228], [3.706, 6.832, 17.289], [6.929, 0.248, 14.293], [8.064, 9.485, 21.95], [1.703, 7.735, 22.229], [9.383, 7.136, 18.557], [8.394, 7.732, 23.757], [0.336, 7.736, 23.702], [6.951, 4.235, 22.229], [0.939, 0.307, 14.346], [7.186, 0.911, 16.148], [7.009, 2.388, 19.598], [5.766, 5.159, 11.593], [9.595, 8.421, 11.411], [6.229, 4.488, 15.126], [4.662, 2.904, 14.26], [9.403, 4.771, 11.507], [5.442, 6.266, 13.284], [1.908, 5.906, 17.806], [10.418, 0.478, 16.796], [7.619, 5.248, 17.36], [2.605, 10.086, 15.604], [9.035, 9.146, 13.802], [4.166, 0.14, 19.459], [7.389, 6.977, 15.075], [3.287, 1.198, 14.128], [8.425, 9.608, 16.166], [3.241, 6.62, 13.863], [5.918, 0.104, 17.646], [2.601, 7.573, 12.129]]}, "structure_after_r2SCAN": {"cell_angstrom": [10.5, 10.5, 29.0], "elements": "Si O Si O O Si Si O Si O O O O Si O Si O O O O Si O Si O O Si Si Si O O O O Si O O Si O O O Si O O O Si O Si O O O O O O O Si Si O O O O O O O Si Si Si O Si O O Si O O O Hf O O O Hf Hf O Hf O O O O O O O O O O Hf O O O Hf O O O Hf O O O O O Hf O O O Hf O Hf O Hf Hf O Hf O O O O O Hf Hf O Hf Hf O O O Hf O Hf Hf O O Hf O O O Hf O Hf Hf Hg Hg O Lu Lu O O Hg O Lu Hg O O O O Lu O O", "tags": "000011000110111111111010000111101010110101001101010011001110000000001100122111212212122122211111112122112221221221221211122211112212211221222111111111111111111111", "positions_angstrom": [[4.75, 7.036, 8.589], [2.42, 5.132, 5.843], [0.911, 1.338, 6.108], [9.968, 1.146, 5.339], [8.122, 0.384, 11.958], [7.208, 5.525, 9.228], [4.015, 5.354, 6.22], [6.361, 6.863, 8.799], [9.177, 10.267, 5.772], [2.009, 8.793, 9.502], [5.57, 0.133, 11.92], [8.077, 5.046, 7.941], [1.35, 2.474, 12.178], [4.181, 1.038, 17.98], [8.121, 5.823, 10.541], [10.151, 6.226, 14.718], [6.098, 4.425, 9.737], [9.767, 7.755, 15.179], [4.591, 0.804, 9.462], [4.172, 7.472, 10.06], [1.534, 4.724, 9.312], [4.184, 5.686, 7.829], [2.982, 8.415, 10.742], [8.884, 2.545, 8.053], [4.571, 6.675, 5.432], [6.017, 2.934, 6.195], [1.333, 4.062, 6.436], [6.754, 0.742, 12.828], [1.254, 5.836, 14.682], [10.032, 7.923, 9.575], [3.308, 9.91, 11.288], [9.097, 10.41, 7.412], [1.382, 1.777, 13.693], [2.568, 8.235, 5.452], [2.923, 0.847, 17.031], [8.727, 3.839, 7.08], [3.202, 4.279, 12.918], [7.093, 1.151, 9.642], [7.56, 3.459, 5.991], [5.867, 6.041, 14.643], [10.188, 4.301, 6.443], [3.856, 2.113, 11.611], [1.618, 2.688, 5.602], [0.97, 7.788, 8.804], [1.653, 6.308, 8.969], [8.341, 1.348, 10.643], [4.386, 8.223, 7.528], [0.859, 2.931, 14.677], [6.209, 0.022, 7.447], [9.67, 0.825, 9.869], [0.701, 8.116, 7.27], [10.209, 9.089, 5.251], [0.138, 4.455, 10.014], [2.706, 3.305, 11.718], [6.171, 10.5, 5.817], [0.667, 1.459, 7.707], [9.654, 5.976, 13.183], [2.654, 4.164, 10.369], [4.558, 6.454, 15.497], [5.818, 1.536, 5.356], [7.659, 10.104, 5.242], [1.819, 3.884, 7.958], [4.148, 8.184, 5.906], [5.887, 1.155, 8.557], [1.2, 8.951, 5.966], [4.926, 4.071, 5.803], [9.696, 1.158, 8.298], [5.078, 9.391, 5.316], [8.421, 2.793, 11.242], [4.315, 0.634, 11.045], [1.77, 10.483, 5.977], [5.759, 2.565, 7.766], [0.964, 9.602, 17.317], [3.94, 2.505, 23.084], [-0.06, 9.509, 21.496], [6.653, 4.313, 19.85], [1.113, 0.876, 19.708], [1.965, 9.624, 19.085], [6.606, 7.755, 21.981], [9.179, 4.784, 18.94], [3.942, 6.004, 23.083], [2.797, 0.756, 23.506], [6.546, 0.484, 19.853], [5.239, 7.753, 23.453], [3.624, 8.403, 18.442], [-0.058, 6.007, 21.495], [5.19, 9.508, 21.497], [8.732, 2.244, 18.925], [-0.013, 4.255, 23.45], [7.716, 2.505, 21.692], [7.718, 6.005, 21.69], [1.4, 4.208, 16.086], [0.311, 3.203, 17.452], [6.304, 7.939, 17.626], [4.508, 5.532, 17.998], [7.349, 6.076, 19.092], [9.65, 5.095, 15.801], [6.887, 2.782, 17.371], [8.046, 4.255, 23.503], [0.294, 6.105, 19.168], [5.187, 2.506, 21.497], [2.798, 7.756, 23.505], [8.741, 1.915, 16.037], [1.229, 7.833, 19.748], [-0.063, 2.504, 21.493], [9.192, 2.504, 23.08], [2.796, 4.256, 23.508], [3.33, 3.936, 16.005], [5.238, 4.254, 23.453], [9.194, 9.504, 23.084], [4.693, 2.533, 18.402], [9.191, 6.004, 23.08], [-0.01, 0.756, 23.452], [8.71, 3.769, 17.175], [1.355, 4.255, 21.98], [2.468, 9.506, 21.693], [0.136, 2.613, 19.431], [5.19, 6.005, 21.496], [2.82, 8.133, 15.405], [6.41, 2.245, 13.188], [1.126, 4.33, 19.839], [8.048, 0.757, 23.508], [3.942, 9.505, 23.082], [6.605, 0.755, 21.982], [6.581, 7.74, 19.952], [5.497, 9.261, 19.17], [7.955, 7.764, 16.616], [5.244, 1.917, 15.714], [2.465, 2.506, 21.695], [2.469, 6.004, 21.693], [5.191, 4.037, 16.924], [5.238, 0.757, 23.455], [1.354, 0.754, 21.978], [3.412, 6.913, 17.149], [7.041, -0.073, 14.22], [7.717, 9.506, 21.699], [1.357, 7.755, 21.979], [9.024, 7.155, 18.312], [8.048, 7.752, 23.507], [-0.011, 7.756, 23.451], [6.604, 4.255, 21.979], [0.627, 0.342, 14.018], [6.904, 0.928, 16.086], [6.693, 2.387, 19.367], [5.58, 5.205, 11.488], [9.96, 7.566, 11.543], [5.939, 4.439, 14.94], [4.549, 2.843, 14.015], [9.383, 4.506, 11.564], [5.215, 6.313, 13.146], [1.596, 5.968, 17.522], [10.093, 0.556, 16.818], [7.184, 5.259, 17.257], [2.241, 10.116, 15.485], [9.133, 9.475, 13.94], [3.801, 0.182, 19.346], [7.171, 6.905, 14.939], [2.898, 1.327, 14.097], [8.047, 9.719, 16.501], [3.044, 6.654, 13.736], [5.528, 0.132, 17.506], [2.346, 7.597, 11.989]]}, "run_times": ["melt and quench of 2 cells with the learned potential PET-MAD, 64 runs (162 atoms): 2,402 to 5,779 s each on 4 vCPUs (AMD EPYC, Intel Xeon).", "r²SCAN relaxation, 122 runs (162 atoms): 155 to 1,559 s each on 16 vCPUs (AMD EPYC, Intel Xeon).", "HSE06 single point, 3 runs (162 atoms): 502 to 911 s each on 16 vCPUs (AMD EPYC, Intel Xeon)."]}